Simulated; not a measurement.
{"formula": "MnNiPd14", "space_group": "P4/mmm", "property": "electric field gradients and quadrupole couplings", "method": {"name": "r²SCAN", "program": "our DFT code", "known_error": "In our tests on 74 crystals, none a known magnet or with a U, 83 quadrupole couplings lay typically 10% from the measured ones, but small ones can be far off, and in four salts with nearly degenerate d orbitals Fe's Mössbauer splittings were mostly 1.6 to 3 times too large."}, "notes": ["The gradients are for atoms at rest. Vzz is the tensor's principal value of largest size. A coupling is the size of eQVzz/h, for the isotope's tabulated quadrupole moment Q (Stone, IAEA, INDC(NDS)-0833, 2021). A site's number counts its element's sites in the structure's order.", "The gradients are those of the magnetic state, whose order, uneven filling of the orbitals or slight distortion can give a site a gradient or an asymmetry that the structure's symmetry forbids. Where it makes a site's atoms differ, the largest is given. An NQR line leaves out the hyperfine field of that order, which would split it.", "The remaining notes are on the crystal's structure and ground state.", "r²SCAN can give a metal moments that are too large, or that the real one lacks, and can choose the wrong order."], "caution": "Some of these results are doubtful; see the notes after them.", "values": {"sites": {"Mn": {"Vzz_1e21_V_per_m2": -0.4, "asymmetry": 0.0, "Vzz_axis": "along c", "isotope": "55Mn", "quadrupole_coupling_size_MHz": 3.19, "highest_NQR_line_MHz": 0.958}, "Ni": {"Vzz_1e21_V_per_m2": null}, "Pd1": {"Vzz_1e21_V_per_m2": -3.02, "asymmetry": 0.0, "isotope": "105Pd", "quadrupole_coupling_size_MHz": 48.2, "highest_NQR_line_MHz": 14.5}, "Pd2": {"Vzz_1e21_V_per_m2": -3.2, "asymmetry": 0.0, "isotope": "105Pd", "quadrupole_coupling_size_MHz": 51.0, "highest_NQR_line_MHz": 15.3}, "Pd3": {"Vzz_1e21_V_per_m2": 0.61, "asymmetry": 0.95, "isotope": "105Pd", "quadrupole_coupling_size_MHz": 9.8, "highest_NQR_line_MHz": 2.61}, "Pd4": {"Vzz_1e21_V_per_m2": 0.79, "asymmetry": 0.6, "isotope": "105Pd", "quadrupole_coupling_size_MHz": 12.7, "highest_NQR_line_MHz": 3.58}, "Pd5": {"Vzz_1e21_V_per_m2": -0.63, "asymmetry": 0.52, "isotope": "105Pd", "quadrupole_coupling_size_MHz": 10.0, "highest_NQR_line_MHz": 2.88}}}, "structure": {"cell": {"a": 5.486, "c": 7.812}, "sites": [["Mn", "1a", 0, 0, 0], ["Ni", "1c", 0.5, 0.5, 0], ["Pd", "1b", 0, 0, 0.5], ["Pd", "1d", 0.5, 0.5, 0.5], ["Pd", "2e", 0, 0.5, 0.5], ["Pd", "2f", 0, 0.5, 0], ["Pd", "8r", 0.2514, 0.2514, 0.2437]], "relaxed_in": "r²SCAN", "starting_structure": "a calculated one from the Alexandria database"}, "ground_state": {"method": "r²SCAN", "program": "our DFT code", "energy_above_hull_meV_per_atom": 12, "magnetic_order": "ferromagnetic"}, "notes_on_the_results": {"notes": ["In 10²¹ V/m², Vzz comes out as +0.12 (asymmetry 0.00) at Ni. That isn't given as a value, since it changes much with the k-points.", "By Löwdin's projections, Mn's d orbitals hold 5.44 electrons, and dxy + dx²−y² − (dxz + dyz)/2 − dz² is −0.01, with z along the axis of Vzz. These counts move charge from anions to cations, so they compare only between sites with like neighbours, and to about 0.03 electron. A positive imbalance makes Vzz more positive, but uneven p orbitals, which aren't counted, often outweigh it.", "The gradient at Pd1, Pd2, Pd3, Pd4 and Pd5 is what is left of large parts that cancel. In our repeats of gradients over 0.3 × 10²¹ V/m² that passed our other checks, our DFT code's and VASP's sizes differed by over a quarter at 3 of 36 sites of Pd and 12 of 55 of Pt.", "At Pd1, Pd2, Pd3, Pd4 and Pd5, a coarser mesh of k-points may change the gradient by up to a quarter, or by 0.04 × 10²¹ V/m² where it is small.", "Where the asymmetry is near 1, Vzz's sign and axis say little."]}, "run_times": {"this_property": ["Our DFT code, r²SCAN single point with electric field gradients, 2 runs (16 atoms, spin-polarised): 83 s (392 k-points) and 2.9 min (768 k-points) on 16 vCPUs (Intel Xeon).", "Our DFT code, r²SCAN single point (16 atoms, 864 k-points, spin-polarised): 3.8 min on 16 vCPUs (Intel Xeon).", "Together these used 2.2 vCPU-hours."]}}